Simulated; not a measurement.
{"subject": "Diffusion of one W adatom on Ir(111) under 1.5% of biaxial compression", "series": ["Adatoms on Ir(111) under 1.5% of biaxial compression, in which the adatom changes", "W adatoms on Ir(111), under strain, in which the biaxial strain changes"], "substrate": "The cell has Ir₆₄ and one adatom, in 10.68 × 10.68 Å at 60°, and is 22.1 Å high. It was cut from the fcc crystal (a = 3.834 Å in r²SCAN+rVV10), with close-packed rows along x, and its lowest 32 atoms are held. The clean slab was relaxed in each semilocal method, also from one random shake, which found nothing lower by over 0.02 eV. No other reconstruction was tried, whatever the real face does.", "method": {"r²SCAN+rVV10": "Plane-wave PAW in the DFT code, with a cutoff of 570 eV (the middle of a smooth one), 3 × 3 k-points centred on Γ, Gaussian smearing of 0.15 eV extrapolated to zero, and a dipole correction. Sites and saddles were run without spin, unless a test of each found a lower magnetic state. Each site and saddle is converged to 0.03 eV/Å on DFT's own forces, and each saddle's DFT curvature along its path is negative or nearly zero, unless a doubt says otherwise. Forces had an SCF tolerance of 1e-6 eV an atom, which is looser than the default. Each energy had the default, and the program's search for lower electronic states.", "PBEsol": "Converged in the same way at its own lattice constant (-0.1%), with a cutoff of 420 eV. Its points began at r²SCAN+rVV10's, and it had no search of its own for other sites or paths.", "RPBE": "Converged in the same way at its own lattice constant (+1.4%), with a cutoff of 420 eV. Its points began at r²SCAN+rVV10's, and it had no search of its own for other sites or paths.", "search": "The learned potential PET-MAD-S v1.6.0 and then PET-OMAD-S v1.0.0, corrected to this case's 11 r²SCAN+rVV10 points, proposed the structures. From 6 unlike places it found 2 sites and traced 2 paths between sites, and 4 exchanges with one surface atom, of which DFT followed the lowest if it came within about 0.6 eV of the hops. Every energy here is DFT's, but which sites a saddle joins, and the stability of each point in other directions, rest on that corrected potential. An exchange that DFT didn't follow can still end far below the adatom's lowest site.", "left_out": "The energies have no zero-point or thermal part, and no spin–orbit coupling. The cell is neutral, and the surface has no defects but those named."}, "known_errors": ["No measurement on a strained, capped, alloyed or partly covered metal was compared. Against 87 measured barriers on flat faces, mostly of metals, r²SCAN+rVV10's median error is 26% (0.08 eV), more often too high than too low, which misses our mark of 20%. Between cases that share an adatom or a substrate and differ by over 0.1 eV, it has the right order in 169 of 186 pairs, with a mean error of 47% of the mean difference. The measurements have errors too, and those of different laboratories sometimes differ severalfold. On the 67 that all three have, the median errors are 25% in r²SCAN+rVV10, 26% in PBEsol and 19% in RPBE.", "Against 26 measured adsorption energies of metal atoms, nearly all on metals, r²SCAN+rVV10's median error is 26% (0.53 eV; always guessing the measured median gives 15%), and it binds too strongly in 21. That misses our mark of 10%.", "A harder search from other starts, begun on another potential, was made for 24 random cases of this sort. It changed none of 31 barriers by over 0.03 eV, and 2 more had a value in only one of the searches. Rearranged structures are only met by chance, and it met one over 0.1 eV below the usual search's lowest in 1 of those cases. In one its lowest site was 1.6 eV (20%) higher.", "In 15 random cases on flat metals, two more layers with a finer k-mesh and more vacuum changed barriers by a mean of 0.01 eV (2% of their mean size) and at most 0.03 eV, and adsorption energies by a mean of 0.04 eV (1% or less of their mean size) and at most 0.14 eV. In 1 case the larger cell gave no barrier. In one more the two cells' lowest sites were unlike structures, 2.8 eV apart.", "In 11 random cases on flat metals, a wider cell changed barriers by a mean of 0.01 eV (3% of their mean size) and at most 0.07 eV, and adsorption energies by a mean of 0.04 eV (1% of their mean size) and at most 0.11 eV. In one more the two cells' lowest sites were unlike structures, 1.1 eV apart."], "meanings": "An adsorption energy is from the clean slab and the free atom, and is negative where the atom binds. A barrier for hopping is the highest saddle on the lowest route that was found from the adatom's lowest site to a copy of it, less that site's energy. A structure counts as rearranged, and not as a site, if an atom of the slab has left its place, or if the adatom lies over 2 Å below where it would touch the slab from above (by covalent radii).", "energies_eV": {"barrier for hopping, in the easiest direction": {"r²SCAN+rVV10": 0.639, "PBEsol": 0.646, "RPBE": 0.626}, "adsorption energy": {"r²SCAN+rVV10": -6.413, "PBEsol": -7.165, "RPBE": -5.911}}, "agreement_between_methods": ["The barrier for hopping spans 0.020 eV among these 3 methods, or 3% of their mean size.", "The adsorption energy spans 1.254 eV among these 3 methods, or 19% of their mean size.", "They agree on the sign of each energy that more than one of them gives."], "rates_per_second": {"about": "At 25, 100, 250 and 400 °C, for crossing one copy of that saddle from the site that its barrier counts from, by transition-state theory with no tunnelling or recrossing. Every method takes r²SCAN+rVV10's prefactors, which treat the adatom alone, on a held slab, as a quantum harmonic oscillator. The prefactors haven't been checked against measurements, and an error of 0.1 eV in a barrier changes a rate 49-fold at 25 °C and 5.6-fold at 400 °C.", "hopping, in the easiest direction": {"prefactor": "3.0e12, 3.0e12, 3.0e12, 3.0e12 (from vibrations of 3.5, 3.5 and 6.5 THz at the site, and 4.1 and 6.3 THz across the saddle)", "r²SCAN+rVV10": "4.8e1, 7.1e3, 2.1e6, 5.0e7", "PBEsol": "3.7e1, 5.7e3, 1.8e6, 4.4e7", "RPBE": "8.0e1, 1.1e4, 2.8e6, 6.2e7", "fastest_over_slowest": "2.2, 1.9, 1.6, 1.4"}}, "routes_in_r²SCAN+rVV10": {"barrier for hopping, in the easiest direction": "Routes of this height span the whole plane. On the corrected potential one of them has 2 moves, of 1.5 and 1.5 Å, and advances by (1.3, -2.3) Å."}, "sites_and_saddles_in_r²SCAN+rVV10": {"lowest site": {"place": "an hcp hollow (above an atom of the second layer)", "nearest_neighbours_A": "3 Ir at 2.34", "height_over_the_clean_slab's_outermost_atom_A": 1.81, "most_displaced_atom_of_the_slab": "Ir, by 0.18 Å", "adatom's_Bader_charge_e": 0.86, "adatom's_Hirshfeld_moment_muB": 0.0, "change_in_the_work_function_eV": -1.12, "atoms_around_the_adatom_A": "W 0.00 0.00 0.00; Ir 0.00 -1.64 -1.66; Ir -1.42 0.82 -1.66; Ir 1.42 0.82 -1.66; Ir 0.00 3.12 -1.81; Ir 2.70 -1.56 -1.81; Ir -2.70 -1.56 -1.81; Ir 0.00 0.00 -3.99"}, "saddle of the hop": {"energy_over_the_lowest_site_eV": 0.639, "place": "a bridge", "nearest_neighbours_A": "2 Ir at 2.28", "height_over_the_clean_slab's_outermost_atom_A": 1.79, "most_displaced_atom_of_the_slab": "Ir, by 0.21 Å", "adatom's_Bader_charge_e": 0.83, "adatom's_Hirshfeld_moment_muB": 0.0, "change_in_the_work_function_eV": -1.07, "adatom's_rough_share_of_the_motion_along_the_path": 0.87, "atoms_around_the_adatom_A": "W 0.00 0.00 0.00; Ir -1.49 -0.02 -1.73; Ir 1.49 -0.02 -1.73; Ir 0.00 2.24 -1.58; Ir 0.00 -2.34 -1.65; Ir -2.71 2.30 -1.79; Ir 2.71 2.30 -1.79; Ir -2.70 -2.38 -1.80; Ir 2.70 -2.38 -1.80; Ir 0.00 -0.82 -3.98"}, "other site 1": {"energy_over_the_lowest_site_eV": 0.173, "place": "an fcc hollow (above no atom of the second layer)", "nearest_neighbours_A": "3 Ir at 2.34", "height_over_the_clean_slab's_outermost_atom_A": 1.87, "most_displaced_atom_of_the_slab": "Ir, by 0.22 Å", "adatom's_Bader_charge_e": 0.85, "adatom's_Hirshfeld_moment_muB": 0.0, "change_in_the_work_function_eV": -1.1, "atoms_around_the_adatom_A": "W 0.00 0.00 0.00; Ir 0.00 1.63 -1.67; Ir 1.41 -0.82 -1.67; Ir -1.41 -0.82 -1.67; Ir -2.70 1.56 -1.86; Ir 2.70 1.56 -1.86; Ir 0.00 -3.12 -1.86"}}, "clean_surface": {"work_function_eV": {"r²SCAN+rVV10": 5.59, "PBEsol": 5.59, "RPBE": 5.32}, "top_layer's_d_band_centre_from_the_Fermi_level_eV": {"r²SCAN+rVV10": {"Ir": -2.44}}}, "free_atom": {"moment_muB": {"r²SCAN+rVV10": 6.0, "PBEsol": 6.0, "RPBE": 6.0}, "note": "Each is that method's lowest state, while the real atom has 4 unpaired electrons (by ASE's table)."}, "run_times": ["r²SCAN+rVV10 relaxation of a bulk metal in the DFT code (1 atoms): 12 s on 8 vCPUs (AMD EPYC).", "r²SCAN+rVV10 relaxation of a clean slab (64 atoms): 509 s on 16 vCPUs (AMD EPYC).", "search for sites and paths on the learned potential PET-MAD-S v1.6.0 (65 atoms): 191 s on 8 vCPUs (AMD EPYC).", "r²SCAN+rVV10 single points that steer the search in the DFT code, 2 runs (65 atoms): 16 to 19 s each on one H100.", "search for sites and paths on the learned potential PET-OMAD-S v1.0.0, corrected to the DFT points so far, 3 runs (65 atoms): 70 to 139 s each on 8 vCPUs (AMD EPYC).", "r²SCAN+rVV10 points that settle a minimum, and its search for lower states, in the DFT code, 2 runs (65 atoms): 52 to 54 s each on one H100.", "r²SCAN+rVV10 points that settle a saddle, and its search for lower states, in the DFT code (65 atoms): 52 s on one H100.", "r²SCAN+rVV10 single point of a clean slab, with the search for lower states, in the DFT code (64 atoms): 495 s on 16 vCPUs (AMD EPYC).", "r²SCAN+rVV10 states of a free atom in the DFT code (1 atoms): 43 s on 8 vCPUs (AMD EPYC).", "r²SCAN+rVV10 single points for the adatom's vibrations in the DFT code, 2 runs (65 atoms): 25 to 26 s each on one H100.", "PBEsol relaxation of a bulk metal in the DFT code (1 atoms): 8 s on 8 vCPUs (AMD EPYC).", "PBEsol relaxation of a clean slab, 2 runs (64 atoms): 13 to 184 s each on 16 vCPUs (AMD EPYC).", "PBEsol single point of a clean slab, with the search for lower states, in the DFT code (64 atoms): 207 s on 16 vCPUs (AMD EPYC).", "PBEsol states of a free atom in the DFT code (1 atoms): 13 s on 8 vCPUs (AMD EPYC).", "PBEsol points that settle a minimum, and its search for lower states, in the DFT code, 2 runs (65 atoms): 23 to 37 s each on one H100.", "PBEsol points that settle a saddle, and its search for lower states, in the DFT code (65 atoms): 39 s on one H100.", "RPBE relaxation of a bulk metal in the DFT code (1 atoms): 9 s on 8 vCPUs (AMD EPYC).", "RPBE relaxation of a clean slab, 2 runs (64 atoms): 23 to 199 s each on 16 vCPUs (AMD EPYC, Intel Xeon).", "RPBE single point of a clean slab, with the search for lower states, in the DFT code (64 atoms): 252 s on 16 vCPUs (Intel Xeon).", "RPBE states of a free atom in the DFT code (1 atoms): 13 s on 8 vCPUs (AMD EPYC).", "RPBE points that settle a minimum, and its search for lower states, in the DFT code, 2 runs (65 atoms): 26 to 28 s each on one H100.", "RPBE points that settle a saddle, and its search for lower states, in the DFT code (65 atoms): 33 s on one H100."]}